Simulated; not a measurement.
{"formula": "CuInHfS3", "space_group": "P2_1/m", "property": "band gap", "method": {"name": "HSE06, without phonons or spin–orbit coupling, but for the values that name the coupling", "program": "dft", "known_error": "In our tests on nine compounds of Cu with an early transition metal, HSE06 was usually too wide, by 0.3 eV on average, and in two such oxides of Ag it was within 0.25."}, "notes": ["The change that spin–orbit coupling makes to the gap is from HSE06 made self-consistent with it.", "Coordinates of k are in the reciprocal axes of the conventional cell."], "values": {"band_gap_eV": 1.34, "gap_type": "indirect, but nearly direct", "valence_top_at": "zone-boundary point k = (0.5, 0, −0.5)", "conduction_bottom_at": "zone-boundary point k = (0.5, 0, 0)", "least_direct_gap_eV": 1.35, "least_direct_gap_at": "zone-boundary point k = (0.5, 0, −0.5)", "band_gap_with_spin_orbit_eV": 1.34, "least_direct_gap_with_spin_orbit_eV": 1.35}, "structure": {"cell": {"a": 8.525, "b": 3.699, "c": 8.948, "beta": 110.8}, "sites": [["Cu", "2e", 0.08, 0.25, 0.1018], ["In", "2e", 0.2175, 0.25, 0.7574], ["Hf", "2e", 0.6837, 0.25, 0.6611], ["S", "2e", 0.124, 0.25, 0.3704], ["S", "2e", 0.5316, 0.25, 0.3493], ["S", "2e", 0.784, 0.25, 0.9584]], "relaxed_in": "r²SCAN", "starting_structure": "a calculated one from the Alexandria database"}, "ground_state": {"method": "r²SCAN", "program": "dft", "energy_above_hull_meV_per_atom": 53, "band_gap_eV": 0.84, "band_gap_with_spin_orbit_eV": 0.84, "magnetic_order": "none"}, "run_times": {"this_property": ["HSE06 single point with band energies, 2 runs (12 atoms): 12 s (18 k-points, bands at 2 k-points) and 25 s (70 k-points, bands at 6 k-points) on 16 vCPUs (AMD EPYC).", "HSE06 single point (12 atoms, 70 k-points): 16 s on 16 vCPUs (AMD EPYC).", "HSE06+SOC single point with band energies (12 atoms, 18 k-points, bands at 2 k-points): 2.4 min on 16 vCPUs (AMD EPYC).", "Together these used 53 vCPU-minutes."]}}